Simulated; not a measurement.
{"formula": "Ge2TeSe", "space_group": "Pm", "property": "point defect", "of": {"defect": "Ge vacancy", "site": ["Ge", "1a", 0, 0, 0]}, "method": {"name": "HSE06 supercell at one k-point, with the atoms held where r²SCAN+rVV10 left them after a search in PBEsol, and corrected for its size", "program": "VASP 6.6.1, with our DFT code for the band gap and the permittivities, and pydefect 0.10.1 for the correction", "known_error": "This sort of defect wasn't checked systematically, but donors' levels deeper than 0.1 eV were 0.3 eV from measured ones on average, and anion vacancies' 0.5 eV; those tests had no host whose gap r²SCAN closes."}, "notes": ["At a charge of 0 or above, the vacancy's holes can bond the anions around it in many ways. So further starting structures brought those anions together, or moved one towards the empty site. The most promising new structures, if any, were also relaxed in r²SCAN+rVV10, and count where it finds them clearly lower. A still lower one isn't ruled out.", "A shallow level's depth isn't the hybrid's own, since the model takes its mass and permittivity from the study in r²SCAN."], "caution": "Some of these results are doubtful; see the notes after them.", "values": {"host_band_gap_eV": 0.2, "stable_charges": [0, -1, -2], "transition_levels": [{"charges": "0/-1", "above_valence_band_eV": 0.0, "below_conduction_band_eV": 0.2, "kind": "shallow acceptor"}, {"charges": "-1/-2", "above_valence_band_eV": 0.0, "below_conduction_band_eV": 0.2, "kind": "shallow acceptor"}]}, "structure": {"cell": {"a": 4.276, "b": 4.045, "c": 5.91, "beta": 94.32}, "sites": [["Ge", "1a", 0, 0, 0], ["Ge", "1b", 0.4645, 0.5, 0.4688], ["Te", "1a", 0.9223, 0, 0.5162], ["Se", "1b", 0.3965, 0.5, 0.03]], "relaxed_in": "r²SCAN+rVV10", "starting_structure": "an ordered model of a disordered alloy, made by putting other elements into a structure from the Materials Project or the Crystallography Open Database and relaxing it with the learned potential PET-OMat"}, "ground_state": {"method": "r²SCAN+rVV10", "program": "our DFT code", "energy_above_hull_meV_per_atom": 58, "magnetic_order": "none"}, "notes_on_the_results": {"notes": ["Charges from +2 to −2 were calculated, in a supercell of 48 atoms whose images lie 11.1 Å apart. There, at one mean-value k-point, away from Γ, VASP relaxed 26 defect structures with PBEsol, and then, with r²SCAN+rVV10, the best at each charge that the defect held. A relaxation stops, often at its first step in the second functional, once it is predicted to gain under 4 meV more in the first or 8 meV in the second, and that gain is counted. One that runs out of steps may have up to 50 meV left. The size correction (after Kumagai and Oba) uses a static permittivity of 37 to 99 by axis, from our DFT code's perturbation theory with r²SCAN. That functional gives this crystal next to no gap, so the permittivity is a rough one, from a coarse k-mesh that avoids the points of high symmetry. Of two sites it is on the one that is lowest at a charge of −2, by 0.14 eV in PBEsol. Its other charges were started only there, and on another site its levels may differ.", "VASP then ran HSE06 on two of the defect's structures and on the perfect cell, with the atoms held. Those are the states that were stable in r²SCAN or might become so, and the hybrid hasn't tested any other charge. The valence-band top is the perfect cell's highest level, moved by r²SCAN's step from its k-point to the true top, and the gap of 0.2 eV is HSE06's by our DFT code. Spin–orbit coupling is left out, and may narrow that gap by up to a few tenths of an eV.", "As the Fermi level rises through the gap, the defect's charge goes from 0 to −1, then −2. (0/−1) is shallow: no deeper state of its hole was found, and a hydrogen-like model with a calculated band mass of 0.11 free-electron masses binds it by under 0.01 eV. (−1/−2) is shallow: no deeper state of its hole was found, and a hydrogen-like model with a calculated band mass of 0.11 free-electron masses binds it by under 0.01 eV. No positive state was found to be stable in the gap.", "Counting from the valence-band top, the study from r²SCAN+rVV10's energies, in the same gap, has (0/−1) shallow, under 0.01 eV from the valence-band top by a hydrogen-like model; (−1/−2) shallow, under 0.01 eV from the valence-band top by a hydrogen-like model.", "At a charge of −2, its 2 nearest Se (at first 2.64 Å away) move about 0.3 Å outwards, and its 2 nearest Te (at first 2.85 to 3.09 Å away) move about 0.15 Å inwards.", "In HSE06 some of the charge is in a band at a charge of −1, so that state is left out.", "These further numbers aren't settled. A state at a charge of −1 isn't counted, since some of the charge is in a band. If it is counted, then by HSE06's own states, at −1 and −2, (−1/−2) lies 0.28 eV inside the valence band. The energy of so spread a hole depends on the cell. At its one k-point, the perfect crystal's highest filled level lies 0.47 eV below the valence-band top, and the hole gains up to 0.11 eV by exchange with itself.", "With so narrow a gap in r²SCAN the bands are far from parabolic, so the band mass is rough, and so is a shallow level's depth.", "In r²SCAN+rVV10 the crystal's bands meet or nearly do, so its step to the valence-band top is rough.", "The remaining notes are on the crystal's structure and ground state.", "The ground state's bands, in r²SCAN+rVV10, touch or overlap only slightly, and that functional can close a real gap."]}, "run_times": {"this_property": ["Our DFT code, r²SCAN single point, 2 runs (4 atoms): 5 s (90 k-points) and 8 s (350 k-points) on 4 vCPUs (AMD EPYC).", "Our DFT code, r²SCAN single point with band energies, 6 runs (4 atoms): from 6 s (216 k-points, bands at 20 k-points) to 15 s (216 k-points, bands at 339 k-points) on 4 vCPUs (AMD EPYC), summing to 53 s.", "Our DFT code, r²SCAN single point with band energies (4 atoms, 216 k-points, bands at 2,024 k-points): 24 s on 16 vCPUs (AMD EPYC).", "Our DFT code, HSE06 single point with band energies, 4 runs (4 atoms, 168 k-points): from 54 s (bands at 3 k-points) to 3.1 min (bands at 9 k-points) on 16 vCPUs, summing to 6.4 min.", "Our DFT code, r²SCAN DFPT permittivity and Born charges with their ground state (4 atoms, 72 k-points): 79 s on 4 vCPUs (AMD EPYC).", "Our DFT code, r²SCAN DFPT Γ-point phonons with their ground state (4 atoms, 72 k-points): 3.1 min on 4 vCPUs (AMD EPYC).", "pydefect, finite-size charge corrections, 14 runs: 2 to 3 s each on 4 vCPUs, summing to 35 s.", "Its runs, timed or not, include those on the perfect crystal, and the semilocal search for the defect's structures."]}}